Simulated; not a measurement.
{"formula": "MgAuSn", "space_group": "F-43m", "property": "shifts of the vibrations at Γ with pressure", "method": {"name": "harmonic modes at Γ, from force constants by perturbation theory in r²SCAN, in cells with 2% less and more volume, with the shape and atoms relaxed", "program": "The DFT code, with our own scripts for the modes and their slopes", "known_error": "In our only test on a metal, Sb, the slope was nearly twice the measured one, while in 14 insulators without moments, half of 62 measured slopes, all under 10 cm⁻¹ per GPa, were met within 0.4."}, "notes": ["A Grüneisen parameter is −d ln ν/d ln V, and a slope is that times the frequency over the bulk modulus, both at zero pressure and 0 K.", "In our tests, two codes' Grüneisen parameters differed by up to 0.15 for lines above 170 cm⁻¹, and mostly by up to 0.4 for those from 90 to 150, and none under 90 was compared. For a line near 90 cm⁻¹ that pressure softens fast, they were −5.9 and −4.4.", "In our tests on 20 non-magnetic metals in r²SCAN, 1.5 times the k-points along each axis changed the highest line's Grüneisen parameter by 3% or less in 18, and by 10 and 14% in the other two.", "The k-points can move a metal's low modes far: in our tests a denser mesh raised one by half in one metal, and made a large imaginary one real in another.", "The values leave out spin–orbit coupling."], "caution": "Some of these results are doubtful; see the notes after them.", "values": {"highest_mode_slope_cm-1_per_GPa": 5.5, "highest_mode_gruneisen_parameter": 2.12, "least_gruneisen_parameter_of_modes_from_50_cm-1": 2.12, "modes": [{"frequency_cm-1": 130, "symmetry": "T2", "allowed_in": "Raman and infrared", "gruneisen_parameter": 2.2, "slope_cm-1_per_GPa": 3.6, "kinetic_energy_and_motion": "Sn 62%, Au 38%"}, {"frequency_cm-1": 209, "symmetry": "T2", "allowed_in": "Raman and infrared", "gruneisen_parameter": 2.12, "slope_cm-1_per_GPa": 5.5, "kinetic_energy_and_motion": "Mg 93%"}], "bulk_modulus_GPa": 80}, "structure": {"cell": {"a": 6.439}, "sites": [["Mg", "4a", 0, 0, 0], ["Au", "4c", 0.25, 0.25, 0.25], ["Sn", "4b", 0.5, 0.5, 0.5]], "relaxed_in": "r²SCAN", "starting_structure": "a measured one from the Crystallography Open Database"}, "ground_state": {"method": "r²SCAN", "program": "dft", "energy_above_hull_meV_per_atom": 0, "magnetic_order": "none"}, "notes_on_the_results": {"notes": ["If it's really a metal, free electrons largely hide the infrared lines.", "A separate calculation of its harmonic spectrum, by frozen waves, found no imaginary mode at its own wavevectors."]}, "run_times": {"this_property": ["r²SCAN relaxation in a fixed cell, 3 runs (3 atoms, 15×15×15 k-mesh, 1 step): 17 to 18 s each on 4 vCPUs (Intel Xeon), summing to 52 s.", "r²SCAN DFPT Γ-point phonons with their ground state, 3 runs (3 atoms, 15×15×15 k-mesh): 65 to 91 s each on 16 vCPUs (AMD EPYC), summing to 3.7 min.", "Together these used 62 vCPU-minutes."]}}